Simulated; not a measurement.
{"material": "amorphous In₃₇Sn₃₂Ga₃₁ oxide", "family": "amorphous oxide semiconductors", "design": {"base": "In", "second": "Sn", "second_percent": 32, "third": "Ga", "third_percent": 31, "fourth": null, "fourth_percent": 0}, "nominal_atomic_percent": {"Ga": 11.65, "In": 13.91, "O": 62.41, "Sn": 12.03}, "method": "The learned potential PET-MAD-S 1.6 cooled 6 melts of about 102 atoms (starting temperature 3600 to 4100 K) at 78 to 91 K/ps, with its pressure corrected to DFT's, to 45% of their starting temperature, and then to 300 K in a few ps. r²SCAN+rVV10 then relaxed each glass's atoms and volume at 0 K. Springs kept the hot anions from pairing. So fast a quench leaves more disorder than a real glass has, and the composition may really crystallise or unmix. VASP then calculated the cells in r²SCAN+rVV10 at one k-point, without spin. A cell counts as relaxed if no force is over 0.15 eV/Å. A learned potential proposes how the ions follow a strain or a field, and directions in which it slides are pinned. That can leave one cell's modulus a fifth too high. The moduli are Voigt's averages, an upper bound. Neighbours are counted within 1.32 times the cation's usual distance to its three nearest anions, and their means are over the cations. The mean bond length averages each kind of bond's median. The formation energy is from the elements' crystals and molecules, whose runs had their own cutoff and k-meshes, with no correction. The electrons' responses are plain r²SCAN's. ε∞ is from our DFT code, by perturbation theory on a 3×3×3 mesh, with the cells as VASP had relaxed them. The ions' part of κ is VASP's, with Born charges from a finite field at one k-point. The spectrum is VASP's, of independent electrons on a 3×3×3 mesh, with the empty bands raised by HSE06's shift. Tauc's line is fitted where α is 30,000 to 200,000 per cm, and no gap is given where it ends well below the cells' lowest transitions. The index is at 633 nm, from our DFT code's ε∞, with that spectrum's dispersion.", "check_against_measurements": {"summary": "Against measurements on dense films and bulk glasses of oxides and oxynitrides, this method's mean error, and its root-mean-square error in a change, were: density 1% low and 5% (45 cases); Young's modulus 18% low and 21% (29 cases); index 1% high and 3% (34 cases); dielectric constant κ 3% low and 37% (76 cases); Tauc gap 13% low and 23% (31 cases, and 1 with no value). Over amorphous materials of all sorts, they were 1% high and 2% for 50 bond lengths, and 1% high and 13% for 53 coordination numbers. No formation energy or thermal conductivity was compared. Those cases had ε∞ from VASP's finite field at one k-point, so the index and κ with our DFT code's ε∞ haven't been compared with measurements.", "properties": {"density": {"bar": "met", "least_change_taken_as_resolved": "12%"}, "Young's modulus": {"bar": "missed, with an error in a change of 21% (23% among films), against a bar of 11% and 64% for predicting no change", "least_change_taken_as_resolved": "26%"}, "refractive index": {"bar": "missed, with an error in a change of 4.1% among films, against a bar of 3.5% and 19% for predicting no change", "least_change_taken_as_resolved": "7%"}, "dielectric constant κ": {"bar": "missed, with an error in a change of 37% (45% among films), against a bar of 15% and 90% for predicting no change", "least_change_taken_as_resolved": "57%"}, "mean bond length": {"bar": "missed, with an error in a change of 2.7% among films, against a bar of 2% and 22% for predicting no change", "least_change_taken_as_resolved": "4%"}, "mean coordination number": {"bar": "missed, with an error in a change of 13% (15% among films), against a bar of 10% and 69% for predicting no change", "least_change_taken_as_resolved": "17%"}}}, "density_g_per_cm3": {"mean": 6.292, "standard_error": 0.051, "cells": 6}, "youngs_modulus_gpa": {"mean": 114.993, "standard_error": 3.717, "cells": 6}, "refractive_index": {"mean": 2.091, "standard_error": 0.002, "cells": 4}, "static_dielectric_constant": {"mean": 15.687, "standard_error": 0.303, "cells": 4}, "mean_coordination": {"mean": 5.384, "standard_error": 0.033, "cells": 6}, "mean_bond_length_angstrom": {"mean": 2.057, "standard_error": 0.004, "cells": 6}, "formation_energy_ev_per_atom": {"mean": -1.832, "standard_error": 0.005, "cells": 6}, "reuss_lower_bound_on_youngs_modulus_gpa": 105.975, "neighbours": {"Ga": {"O": {"number": 4.577, "median_distance_angstrom": 1.892}}, "In": {"O": {"number": 5.753, "median_distance_angstrom": 2.163}}, "O": {"Ga": {"number": 0.855, "median_distance_angstrom": 1.892}, "In": {"number": 1.287, "median_distance_angstrom": 2.163}, "Sn": {"number": 1.103, "median_distance_angstrom": 2.06}}, "Sn": {"O": {"number": 5.74, "median_distance_angstrom": 2.06}}}, "notes_on_the_results": {"remarks": ["HSE06's highest filled and lowest empty levels at Γ, which may be a defect's, lie 2.61, 2.41, 2.20, 2.17 eV apart in the cells. It puts the six levels on each side of the gap 1.11 eV further apart, on average, than r²SCAN does.", "No Tauc gap is given, since the fitted line ends below the cells' lowest transitions.", "The cells' own indices are 2.090, 2.092, 2.097, 2.087, and those cells' mean density is 6.293 g/cm³."]}, "run_times": ["r²SCAN response to a field in our DFT code, 4 runs (101 atoms): 28 to 38 s each on one H100."]}